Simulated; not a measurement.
{"material": "amorphous Y₀.₉Be₀.₁O₁.₄₅ on GaN", "family": "amorphous insulators on GaN and silicon carbide", "design": {"channel": "GaN", "host": "Y", "guest": "Be", "share": 0.1, "nitrogen": 0}, "what": "band alignment of amorphous Y₀.₉Be₀.₁O₁.₄₅ on GaN(0001)", "method": "The line-up is the mean of 10 stacks in r²SCAN, and the insulator's edges are the median of 6 vibrating cells in dielectric-dependent PBE0. All were quenched with the learned potential PET-MAD. The channel's edges are HSE06's, with spin–orbit coupling. The code is our DFT code, but for the channel's lattice and spin–orbit shift and the permittivity, which are VASP's. The interfaces are abrupt, with no interlayer. A stack has a gap if r²SCAN gives it over 0.3 eV at its one k-point. The others are averaged in, and the barriers are unsound if they are the majority. The optical permittivity is from r²SCAN in VASP.", "check_against_measurements": {"summary": "Barriers for holes were compared with 18 photoemission values from three groups, mostly of simple oxides on GaN. A change of insulator within one group's values was 0.63 eV off, against 1.03 eV for predicting no change, but among the metal oxides alone it was hardly better than predicting no change. Barriers for electrons failed the same check (1.6 eV off, no better than no change), and oxynitrides, the interface's own dipole and the other properties are unchecked.", "properties": {"barrier for holes": {"bar": "missed, with an error in a change of 0.63 eV, where 0.5 was allowed and predicting no change gives 1.03", "least_change_taken_as_resolved": "0.65 eV"}}, "failed": {"barrier for electrons": "an error in a change of 1.63 eV, against a bar of 0.50 and 1.60 for predicting no change"}}, "known_limit": "Against 12 measured cases on GaN and SiC, ten of this method's conduction edges were within about 0.8 eV, as often high as low. MgO's was about 3 eV too low, and that of an oxide of Al and Ti 1.5 eV too high. So a change in the barrier for electrons between insulators was no better than predicting none.", "caveats": ["By our own rule, a cell is partly crystallised if its cations' strongest Bragg peak is over half a perfect crystal's. Glassy ones have 0.15 to 0.4 of it, and some lie between.", "The hybrid's gaps of these glasses can miss those of real films by about 2 eV either way. Silica's is 9.9 eV against a measured 8.9 (Afanas'ev and Stesmans, 2000), and MgO's barriers on GaN are 2.3 eV for holes and 0.1 for electrons, against a measured 1.2 and 2.8 (Supardan and colleagues, 2019)."], "percent_of_stacks_with_a_gap": 100.0, "channel_gap_ev": 3.154, "values": {"electron_barrier_ev": 1.273, "hole_barrier_ev": 1.291, "insulator_gap_ev": 5.718, "density_g_cm3": 4.859, "optical_permittivity": 3.717}, "standard_errors_of_sampling": {"electron_barrier_ev": 0.146, "hole_barrier_ev": 0.101, "insulator_gap_ev": 0.094, "density_g_cm3": 0.052, "optical_permittivity": 0.038}, "partly_crystallised_but_counted_with_the_rest": {"stacks": "2 of 10", "cells_of_the_glass": "1 of 6"}, "definitions": "The barrier for holes is the channel's valence edge less the insulator's, and that for electrons is the insulator's conduction edge less the channel's. By our own rule, the glass's valence edge passes over one filled level for every 20 anions, which in oxides usually puts it 0.2 to 0.7 eV under the highest, and with nitrogen can put it further. Its conduction edge passes over up to as many empty levels that are spread over fewer than ten atoms.", "run_times": ["r²SCAN and HSE06 on the channel's crystal in our DFT code (4 atoms): 11 s on 16 vCPUs (Intel Xeon).", "melt, quench and vibrations of the glass with PET-MAD, 6 runs (98 atoms): 965 to 1,027 s each on 4 vCPUs (Intel Xeon).", "r²SCAN relaxation of the glass in our DFT code, 6 runs (98 atoms): 163 to 1,321 s each on 16 vCPUs (AMD EPYC, Intel Xeon).", "levels of the glass in our DFT code, once with HSE06 and twice with dielectric-dependent PBE0, 6 runs (98 atoms): 182 to 1,162 s each on 16 vCPUs (AMD EPYC, Intel Xeon).", "melt and quench of the insulator on the channel with PET-MAD, 10 runs (280 atoms): 864 to 1,283 s each on 16 vCPUs (AMD EPYC, Intel Xeon).", "r²SCAN relaxation of the stack in our DFT code, 10 runs (370 atoms): 314 to 1,028 s each on 16 vCPUs (AMD EPYC, Intel Xeon)."]}